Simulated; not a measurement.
{"formula": "RbS3", "space_group": "P2_1/c", "property": "barrier to an ion's migration", "of": {"ion": "Rb", "charge": 1, "mechanism": "vacancy", "path": "the easiest"}, "method": {"name": "r²SCAN+rVV10 in a supercell, on paths from nudged elastic bands in the learned potential PET-MAD", "program": "The DFT code, with UPET 0.3.1 and ASE 3.30 for the paths", "known_error": "For vacancies of singly charged cations in eleven crystals in our tests, plain r²SCAN missed measured barriers by 0.1 eV on average, and at worst by 0.3 eV."}, "notes": ["The barrier is the least energy, above the lowest form of one isolated vacancy, at which the hops that were found join into an endless path. The energy to make the vacancy, its binding to other defects, and zero-point motion are left out.", "The supercell has 64 atoms and repeats every 11.8 Å, with the crystal's lattice held. The vacancy is made by removing Rb⁺, against a uniform background charge, so no polaron goes with it.", "The potential's own figures and the size corrections come from structures that the learned potential PET-MAD relaxed and DFT didn't. The potential was trained on r²SCAN, and has no notion of charge.", "Each energy has its own size correction, for the strain between the defect and its periodic copies, which the potential finds in a cell of 256 atoms.", "An element's sites are numbered in the order in which the structure lists them.", "The search follows a limited number of forms and hops, and can miss a lower path.", "Fixed settings of the search for hops, unless a run says otherwise: BFGS relaxes the defect's forms to 0.015 eV/Å or for 150 steps, whichever comes first. Each hop is first relaxed halfway along, in up to 5 of the roomiest ways past the atoms in between. Only hops that may bear on a barrier, and a few more, get a band, by one of those ways. Another way gets one only if its middle lies below that band's top, so a lower way can be missed. A band starts with 5 to 9 images between its ends, and has springs of 1 eV/Å² and the improved tangent. FIRE moves it to 0.3 eV/Å or for 25 steps, and then, with its top image climbing and looser limits for the others, to 0.04 eV/Å or for 80 steps. A band that passes a resting place is split there. A top image that hasn't settled is then moved on its own, by BFGS. A hop is given up if its ends relax to other places, if over 0.12 eV/Å is left on its top image, or if an atom jumps over 2.2 Å between images. In a larger cell BFGS relaxes each form and saddle to 0.01 eV/Å or for 110 steps, with a saddle kept from moving along its unstable mode, or along its band if none is found. It counts as lost there if its fastest atom's distance to one of its 4 nearest neighbours changes by over 0.3 Å. Any band still running 120 minutes into the search is stopped, and so is any relaxation at 180 minutes.", "Fixed settings of the denser bands in PET-MAD: up to 12 hops that still have no saddle, and may decide the easiest path or the barrier that was asked for, get such bands from two starts, and keep the lower. Those have 7 to 35 images between their ends, whatever number the run has set, and springs of 5 eV/Å². FIRE moves them whole for up to 250 steps, and only then do their top images climb, by BFGS. They are given up 220 minutes into the search, and in this potential the search's other two limits on time are 180 minutes longer than usual.", "Fixed settings of DFT's correction of a hop: it takes up to 10 quasi-Newton steps, which start from the potential's force constants and move no atom over 0.2 Å. They end once the next is predicted to change the energy by under 0.02 eV, or 0.06 after the last that is allowed, and that change is added. A saddle whose first forces reach 0.15 eV/Å (rms) is also tested by a step off it, if any step is left.", "The remaining notes are on the crystal's structure and ground state.", "The gap in r²SCAN+rVV10 is typically 20 to 30% too narrow, by our tests."], "caution": "Some of these results are doubtful; see the notes after them.", "structure": {"cell": {"a": 6.685, "b": 12.194, "c": 11.754, "beta": 105.87}, "sites": [["Rb", "4e", 0.1885, 0.1062, 0.4035], ["Rb", "4e", 0.2898, 0.6411, 0.4779], ["S", "4e", 0.0304, 0.085, 0.8334], ["S", "4e", 0.1079, 0.179, 0.7095], ["S", "4e", 0.1971, 0.1279, 1.0006], ["S", "4e", 0.2963, 0.6106, 0.0748], ["S", "4e", 0.4304, 0.1282, 0.7157], ["S", "4e", 0.4338, 0.5366, 0.2321]], "relaxed_in": "r²SCAN+rVV10", "starting_structure": "a guess, made by putting other elements into another crystal's structure, and relaxing or resizing it with learned potentials"}, "values": {"barrier_eV": 0.43, "path_crosses_the_crystal": "in the (1 0 −2) plane", "hops_calculated_in_DFT": [{"between": "Rb2 and Rb1", "length_Å": 4.58, "saddle_above_the_lowest_form_eV": 0.43}, {"between": "Rb2 and Rb1", "length_Å": 4.76, "saddle_above_the_lowest_form_eV": 0.43}], "energy_above_the_lowest_form_eV": {"Rb2": 0.0, "Rb1": 0.04}, "neighbours_of_the_moving_ion": {"at_the_limiting_saddle": "6 S at 3.21 to 3.59 Å", "nearest_other_atom_there": "S at 4.03 Å", "nearest_S_there_had_they_not_moved": "2.51 to 3.62 Å", "nearest_S_when_it_is_on_its_lattice_site": "8 at 3.28 to 3.62 Å"}, "size_correction_in_the_barrier_eV": -0.02, "by_the_learned_potential_alone": {"barrier_eV": 0.47, "energies_along_the_limiting_hop_without_size_correction_eV": [0.0, 0.06, 0.17, 0.34, 0.45, 0.48, 0.34, 0.18, 0.1], "limiting_hop_bows_by_Å": 0.2}}, "ground_state": {"method": "r²SCAN+rVV10", "program": "dft", "energy_above_hull_meV_per_atom": 7, "magnetic_order": "none"}, "notes_on_the_results": {"notes": ["As the potential relaxes it, without DFT, the vacancy is lowest at Rb2. It is 0.03 eV higher at Rb1 (1 atom of S has moved 1.4 Å).", "The potential, which knows no charge, moves atoms of another element by over 0.7 Å, so DFT also started the charged vacancy without that move. The two starts ended differently for 2 of the 2 forms that were tested. At its last step, settled or not, the lowest such cell that started without the move lay 0.10 eV above the lowest form in r²SCAN+rVV10.", "The path that was followed crosses the crystal along [201]. With other hops, which only the potential followed here and puts no higher than the limiting one, a path crosses the crystal in the (1 0 −2) plane.", "On the potential's vacancy and saddle, r²SCAN+rVV10 found forces of 0.13 eV/Å (rms). Relaxing them in r²SCAN+rVV10 moved atoms by up to 0.10 Å. That took 1 step for the vacancy and 1 step for the saddle.", "Of 15 candidate hops, the potential has a finished band for 6. With no correction for the cell's size, it has the limiting hop's top at 0.48 eV. The lowest hops that this calculation left to the potential are one from Rb1 to Rb1, of 4.62 Å along ⟨2 1 −1⟩, with its top at 0.32 eV; one from Rb2 to Rb2, of 4.38 Å, at 0.53 eV; one from Rb1 to Rb1, of 4.90 Å, at 0.58 eV. Those with no finished band include one from Rb2 to Rb1, of 4.91 Å, whose roughly relaxed middle lies at 1.06 eV.", "Joining hops into one network in all three directions takes 0.51 eV, by a calculation that rests partly on structures which only the potential relaxed.", "To the potential this lattice is squeezed, with a mean pressure of 0.6 GPa, which can shift its own values.", "In the supercell the potential has 0.48 eV for the saddle that limits its own easiest path, and on the same structures, with no atom moved, a second potential, PET-OMat, has 0.45 eV."]}, "run_times": {"this_property": ["The learned potential PET-MAD, relaxations and nudged elastic bands for a vacancy's hops, then single points of the smaller cell in PET-OMat (63 atoms, at least 6 paths, minima and saddles relaxed again with 255 atoms): 6.3 min on 16 vCPUs (AMD EPYC).", "The learned potential PET-MAD, finite-difference Hessian to precondition DFT's steps, 6 runs (63 atoms): 39 to 51 s each on 4 vCPUs (AMD EPYC), summing to 4.5 min.", "r²SCAN+rVV10 single point, 13 runs (63 atoms, 1 k-point, charged cell): 16 to 71 s each on 4 vCPUs, summing to 10 min.", "Together these used 2.6 vCPU-hours."]}}